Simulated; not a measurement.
{"material": "I4/mmm In(101) on F-43m TiPtGe(110)", "family": "metals on semiconductors and insulators", "design": {"substrate": "TiPtGe", "film": "In", "fit": 1}, "method": "One abrupt interface between two stoichiometric slabs in vacuum, at 0 K, with the film strained to the substrate. Indices are on the axes of each space group's standard setting. Each crystal was relaxed beforehand in r²SCAN+rVV10 in VASP. The learned potential PET-MAD ranked its faces and endings, and with D3 chose the arrangement, and but for magnetic metals and some other magnets set the film's thinning and inner displacements and each slab's far face, which DFT holds as they are. r²SCAN+rVV10 in our DFT code (PAW, 480 eV, dipole correction) relaxed up to 6 Å on each side of the interface, and the same atoms of each slab alone, for up to three pairs of endings. The values are those of the pair with the highest work of separation less the cost of its two cuts, which is the potential's less what the bare slabs gain in DFT. Band edges are those of the unstrained bulk crystals in HSE06, plus any spin–orbit shift from r²SCAN in VASP, lined up by the atoms' potentials in each slab's middle, and followed to the interface along any field there.", "check_against_measurements": {"summary": "The barriers were compared with published measurements on 249 pairs, whatever face was measured and with a pair's two barriers related by its measured gap, and were 0.45 eV off for electrons and 0.53 for holes (root mean square), with the largest misses on wide gaps. Their differences between two substrates under one metal beat predicting none, though for electrons only narrowly without the gaps of over 5 eV, but those between two metals on one substrate didn't: they were 0.44 eV off against 0.38, though 70% of those measured at 0.2 eV or more had the right sign. The works were compared with those of 62 pairs, mostly from liquid drops on ceramics or glass and then raised by 28% (the median by which the solid metals' calculated surface energies exceed their liquids' measured surface tensions), and were 0.76 J/m² too high on average, most of all on nitrides, SiC and diamond, and their differences were worse than predicting none (1.04 against 0.54 J/m²). The dipole is unchecked. Where two metals' barriers were calculated to differ by 0.65 eV or more, the measured difference was typically a third of that, so a ranking of metals is the calculation's, and may not hold in real contacts. The 25 electron barriers that were calculated at 0.6 eV or less, with 1.5 eV or more for holes, were 0.5 eV too low on average. About a fifth of the library was added after this comparison: most of its magnets, ordered alloys and semimetals, every crystal of over 24 atoms, and those with Pr, Nd or a noble gas. Eleven electron barriers with those metals, seven of them Cr's, were then 0.77 eV off, or 0.43 without Cr on BN, which was 2.2 eV too low. Three more were stopped unfinished.", "properties": {"electron barrier": {"bar": "missed, with an error in a change of substrate of 0.63 eV, against a bar of 0.40 and 1.31 for predicting no change", "least_change_taken_as_resolved": "0.65 eV"}, "hole barrier": {"bar": "missed, with an error in a change of substrate of 0.80 eV, against a bar of 0.40 and 1.71 for predicting no change", "least_change_taken_as_resolved": "0.8 eV"}}, "failed": {"a barrier's change between two metals on one substrate": "an error of 0.44 eV, against a bar of 0.40 and 0.38 for predicting no change", "work of separation": "an error in a change of 1.04 J/m², against a bar of 0.45 and 0.54 for predicting no change"}}, "warnings": ["Nothing tests how far the two crystals would react in time, or whether this interface could be grown. Other faces, endings or oxygen contents can give very different values."], "caution": "Some of these results are doubtful; see the notes after them.", "substrate": {"formula": "TiPtGe", "space_group": "F-43m", "face": "(110)", "cells_in_the_ending": 1, "outer_planes_before_relaxing": "TiPtGe, TiPtGe at 2.1 Å", "on_the_relaxed_bare_face": "each element's outermost atom lies at a depth of 0.0 Å for Ge, 0.1 Å for Ti and 0.2 Å for Pt", "hse06_gap_eV": 1.5, "r2scan_rvv10_gap_without_spin_orbit_coupling_eV": 1.1, "spin_orbit_coupling_included": true, "bare_ionisation_energy_eV": 4.76, "bare_electron_affinity_eV": 3.26}, "film": {"formula": "In", "space_group": "I4/mmm", "face": "(101)", "cells_in_the_ending": 1, "outer_planes_before_relaxing": "In, In at 2.7 Å", "note": "The lattice lengths are the unstrained crystal's, and the bare levels the strained film's.", "bare_work_function_eV": 3.99}, "fit": "8 cells of In(101) on 3 of TiPtGe(110), with [10-1] along [001], in 74.8 Å² and 139 atoms; the film is strained by +3.0% and −4.8% in the plane and +2.0% along its normal", "values": {"electron_barrier_eV": 0.92, "hole_barrier_eV": 0.58, "work_of_separation_J_per_m2": 2.04, "shortest_distance_across_A": 2.72, "interface_dipole_eV": -0.19}, "standard_errors": {}, "definitions": {"electron_barrier_eV": "The substrate's conduction edge less the Fermi level.", "hole_barrier_eV": "The Fermi level less the substrate's valence edge.", "work_of_separation_J_per_m2": "The energy to part the interface into two relaxed slabs, with the film still strained.", "shortest_distance_across_A": "The shortest distance between an atom of the substrate and one of the film.", "interface_dipole_eV": "How far joining raises the film's levels against the substrate's, from where a common vacuum level puts them."}, "search": ["the learned potential PET-MAD, with D3's dispersion, relaxed 32 placings, and has a work of separation of 2.04 J/m² for this one", "TiPtGe ends, before relaxing and in one cell of its face, in TiPtGe, TiPtGe at 2.1 Å"], "other_endings": [], "bonding": "shortest distance across 2.72 Å (In–Pt, the film's atom first); contacts within 1.17 times their covalent radii and 0.7 Å of both atoms' shortest: In–Pt 8.0 per nm² at 2.72–3.16 Å, In–Ge 5.3 per nm² at 2.76–2.90 Å, In–Ti 12.0 per nm² at 2.92–3.48 Å", "structure": {"cell_A": [[0.0, 5.937, 0.0], [-12.594, 0.0, 0.0], [0.0, 0.0, 48.0]], "symbols": "Ti Pt Ge Ti Pt Ge Ti Pt Ge Ti Pt Ge Ti Pt Ge Ti Pt Ge Ti Pt Ge Ti Pt Ge Ti Pt Ge Ti Pt Ge Ti Pt Ge Ti Pt Ge Ti Pt Ge Ti Pt Ge Ti Pt Ge Ti Pt Ge Ti Pt Ge Ti Pt Ge Ti Pt Ge Ti Pt Ge Ti Pt Ge Ti Pt Ge Ti Pt Ge Ti Pt Ge Ti Pt Ge Ti Pt Ge Ti Pt Ge Ti Pt Ge Ti Pt Ge Ti Pt Ge Ti Pt Ge Ti Pt Ge Ti Pt Ge In In In In In In In In In In In In In In In In In In In In In In In In In In In In In In In In In In In In In In In In", "substrate_atoms": 99, "positions_from_the_learned_potential_A": [[-8.39, 5.91, 6.93], [-6.3, 4.44, 7.0], [-8.4, 2.99, 6.84], [-6.3, 2.96, 8.96], [-8.4, 1.47, 9.0], [-6.3, 0.02, 9.0], [-8.4, 0.0, 11.08], [-6.3, 4.46, 11.06], [-8.4, 2.97, 11.08], [-6.3, 2.97, 13.16], [-8.4, 1.48, 13.16], [-6.3, 0.0, 13.16], [-8.4, 0.0, 15.26], [-6.3, 4.45, 15.26], [-8.4, 2.97, 15.26], [-6.3, 2.97, 17.36], [-8.4, 1.48, 17.36], [-6.3, 0.0, 17.36], [-8.4, 0.0, 19.46], [-6.3, 4.45, 19.46], [-8.4, 2.97, 19.46], [-6.3, 2.97, 21.56], [-8.4, 1.48, 21.56], [-6.3, 0.0, 21.56], [-8.4, 0.0, 23.65], [-6.3, 4.45, 23.65], [-8.4, 2.98, 23.64], [-6.3, 2.97, 25.73], [-8.41, 1.48, 25.72], [-6.3, 0.02, 25.71], [-8.35, 0.09, 27.88], [-6.3, 4.49, 27.75], [-8.38, 3.0, 27.77], [-4.2, 5.91, 6.93], [-2.1, 4.44, 7.0], [-4.2, 2.99, 6.84], [-2.1, 2.96, 8.96], [-4.2, 1.47, 9.0], [-2.1, 0.02, 9.0], [-4.2, 0.0, 11.08], [-2.1, 4.46, 11.06], [-4.2, 2.97, 11.08], [-2.1, 2.97, 13.16], [-4.2, 1.48, 13.16], [-2.1, 0.0, 13.16], [-4.2, 0.0, 15.26], [-2.1, 4.45, 15.26], [-4.2, 2.97, 15.26], [-2.1, 2.97, 17.36], [-4.2, 1.48, 17.36], [-2.1, 0.0, 17.36], [-4.2, 0.0, 19.46], [-2.1, 4.45, 19.46], [-4.2, 2.97, 19.46], [-2.1, 2.97, 21.56], [-4.2, 1.48, 21.56], [-2.1, 0.0, 21.56], [-4.2, 5.93, 23.64], [-2.1, 4.45, 23.65], [-4.2, 2.98, 23.63], [-2.1, 2.96, 25.73], [-4.2, 1.47, 25.7], [-2.09, 0.0, 25.72], [-4.21, 0.04, 27.85], [-2.11, 4.46, 27.79], [-4.21, 3.01, 27.7], [-12.59, 5.91, 6.93], [-10.49, 4.44, 7.0], [-12.59, 2.99, 6.84], [-10.49, 2.96, 8.96], [-0.0, 1.47, 9.0], [-10.49, 0.02, 9.0], [-12.59, 0.0, 11.08], [-10.5, 4.46, 11.06], [-12.59, 2.97, 11.08], [-10.5, 2.97, 13.16], [-12.59, 1.48, 13.16], [-10.5, 0.0, 13.16], [0.0, 0.0, 15.26], [-10.5, 4.45, 15.26], [0.0, 2.97, 15.26], [-10.5, 2.97, 17.36], [0.0, 1.48, 17.36], [-10.5, 0.0, 17.36], [0.0, 0.0, 19.46], [-10.5, 4.45, 19.46], [0.0, 2.97, 19.46], [-10.5, 2.97, 21.56], [0.0, 1.48, 21.56], [-10.5, 0.0, 21.56], [-12.59, 0.0, 23.65], [-10.5, 4.46, 23.68], [-12.58, 2.97, 23.64], [-10.48, 3.01, 25.8], [-12.58, 1.47, 25.72], [-10.5, 5.94, 25.79], [-0.06, 0.13, 27.93], [-10.48, 4.55, 27.96], [-12.55, 3.05, 27.68], [-10.61, 2.38, 41.16], [-12.18, 3.63, 38.43], [-12.18, 1.84, 35.74], [-10.65, 3.05, 32.75], [-8.87, 4.71, 30.47], [-12.18, 5.35, 41.16], [-1.16, 0.66, 38.43], [-1.16, 4.81, 35.74], [-12.23, 0.24, 33.18], [-10.71, 1.83, 29.68], [-1.16, 2.38, 41.16], [-2.74, 3.63, 38.43], [-2.74, 1.84, 35.74], [-1.21, 3.12, 32.89], [-11.94, 4.88, 30.52], [-2.74, 5.35, 41.16], [-4.31, 0.66, 38.43], [-4.31, 4.81, 35.74], [-2.77, 0.09, 33.12], [-1.46, 2.46, 29.91], [-4.31, 2.38, 41.16], [-5.89, 3.63, 38.43], [-5.88, 1.84, 35.74], [-4.33, 3.09, 32.91], [-2.38, 5.59, 30.27], [-5.89, 5.35, 41.16], [-7.46, 0.66, 38.43], [-7.46, 4.81, 35.74], [-5.92, 0.1, 33.13], [-4.55, 1.93, 30.18], [-7.46, 2.38, 41.16], [-9.04, 3.63, 38.43], [-9.03, 1.84, 35.74], [-7.5, 3.09, 32.97], [-5.71, 5.02, 30.36], [-9.04, 5.35, 41.16], [-10.61, 0.66, 38.43], [-10.61, 4.81, 35.74], [-9.1, 0.19, 33.13], [-7.61, 1.76, 30.23]], "relaxed_positions_A": [[-8.39, 5.91, 6.93], [-6.3, 4.44, 7.0], [-8.4, 2.99, 6.84], [-6.3, 2.96, 8.96], [-8.4, 1.47, 9.0], [-6.3, 0.02, 9.0], [-8.4, 0.0, 11.08], [-6.3, 4.46, 11.06], [-8.4, 2.97, 11.08], [-6.3, 2.97, 13.16], [-8.4, 1.48, 13.16], [-6.3, 0.0, 13.16], [-8.4, 0.0, 15.26], [-6.3, 4.45, 15.26], [-8.4, 2.97, 15.26], [-6.3, 2.97, 17.36], [-8.4, 1.48, 17.36], [-6.3, 0.0, 17.36], [-8.4, 0.0, 19.46], [-6.3, 4.45, 19.46], [-8.4, 2.97, 19.46], [-6.3, 2.97, 21.56], [-8.4, 1.48, 21.56], [-6.3, 0.0, 21.56], [-8.4, -0.0, 23.66], [-6.3, 4.46, 23.65], [-8.4, 2.97, 23.65], [-6.3, 2.97, 25.73], [-8.41, 1.48, 25.73], [-6.3, 0.03, 25.72], [-8.35, 0.08, 27.9], [-6.28, 4.52, 27.75], [-8.35, 2.99, 27.79], [-4.2, 5.91, 6.93], [-2.1, 4.44, 7.0], [-4.2, 2.99, 6.84], [-2.1, 2.96, 8.96], [-4.2, 1.47, 9.0], [-2.1, 0.02, 9.0], [-4.2, 0.0, 11.08], [-2.1, 4.46, 11.06], [-4.2, 2.97, 11.08], [-2.1, 2.97, 13.16], [-4.2, 1.48, 13.16], [-2.1, 0.0, 13.16], [-4.2, 0.0, 15.26], [-2.1, 4.45, 15.26], [-4.2, 2.97, 15.26], [-2.1, 2.97, 17.36], [-4.2, 1.48, 17.36], [-2.1, 0.0, 17.36], [-4.2, 0.0, 19.46], [-2.1, 4.45, 19.46], [-4.2, 2.97, 19.46], [-2.1, 2.97, 21.56], [-4.2, 1.48, 21.56], [-2.1, 0.0, 21.56], [-4.19, 5.93, 23.64], [-2.09, 4.45, 23.65], [-4.2, 2.98, 23.64], [-2.1, 2.97, 25.73], [-4.19, 1.47, 25.71], [-2.09, 0.02, 25.74], [-4.21, 0.06, 27.87], [-2.11, 4.48, 27.79], [-4.21, 3.0, 27.74], [-12.59, 5.91, 6.93], [-10.49, 4.44, 7.0], [-12.59, 2.99, 6.84], [-10.49, 2.96, 8.96], [-0.0, 1.47, 9.0], [-10.49, 0.02, 9.0], [-12.59, 0.0, 11.08], [-10.5, 4.46, 11.06], [-12.59, 2.97, 11.08], [-10.5, 2.97, 13.16], [-12.59, 1.48, 13.16], [-10.5, 0.0, 13.16], [0.0, 0.0, 15.26], [-10.5, 4.45, 15.26], [0.0, 2.97, 15.26], [-10.5, 2.97, 17.36], [0.0, 1.48, 17.36], [-10.5, 0.0, 17.36], [0.0, 0.0, 19.46], [-10.5, 4.45, 19.46], [0.0, 2.97, 19.46], [-10.5, 2.97, 21.56], [0.0, 1.48, 21.56], [-10.5, 0.0, 21.56], [-12.59, -0.0, 23.66], [-10.49, 4.46, 23.68], [-12.58, 2.97, 23.65], [-10.48, 3.0, 25.8], [-12.58, 1.48, 25.72], [-10.5, 5.95, 25.81], [-0.03, 0.13, 27.95], [-10.48, 4.52, 27.94], [-12.58, 3.01, 27.73], [-10.6, 2.39, 41.22], [-12.18, 3.63, 38.49], [-12.18, 1.84, 35.81], [-10.66, 2.95, 32.66], [-8.85, 4.67, 30.49], [-12.18, 5.36, 41.22], [-1.16, 0.66, 38.49], [-1.16, 4.81, 35.81], [-12.23, 0.15, 33.28], [-10.73, 1.89, 29.67], [-1.16, 2.39, 41.22], [-2.73, 3.63, 38.49], [-2.73, 1.84, 35.81], [-1.17, 3.03, 32.99], [-11.87, 4.97, 30.55], [-2.73, 5.36, 41.22], [-4.31, 0.66, 38.49], [-4.3, 4.81, 35.81], [-2.78, -0.01, 33.12], [-1.62, 2.66, 29.96], [-4.31, 2.39, 41.22], [-5.88, 3.63, 38.49], [-5.88, 1.84, 35.81], [-4.34, 2.98, 33.04], [-2.29, 5.74, 30.24], [-5.88, 5.36, 41.22], [-7.46, 0.66, 38.49], [-7.45, 4.81, 35.81], [-5.95, 0.0, 33.17], [-4.66, 1.93, 30.25], [-7.46, 2.39, 41.22], [-9.03, 3.63, 38.49], [-9.03, 1.84, 35.81], [-7.54, 3.02, 33.07], [-5.73, 5.02, 30.37], [-9.03, 5.36, 41.22], [-10.6, 0.66, 38.49], [-10.6, 4.81, 35.81], [-9.12, 0.12, 33.19], [-7.66, 1.73, 30.3]], "largest_force_eV_per_A": 0.03}, "notes_on_the_results": {"known_limit": "Against measurements of liquid metals on crystals with a gap, this method's works of separation did worse than predicting no change. They are those of ideal, clean faces, and can be many times the measured ones, above all on diamond, SiC and nitrides. Our DFT code often warns that a k-mesh, which is shifted off Γ, lacks the crystal's symmetry. For 107 bulk crystals with that warning, the HSE06 gaps were within 0.1 eV of VASP's. Its effect on the slabs is untested. ", "warnings": ["Alone, the slab of TiPtGe has states deep in its gap, as a face that isn't fully reconstructed does. Its bare levels, the dipole and the work may therefore be far from a real surface's, and so may the line-up where the crystals hardly bond.", "The joined cell has rearranged, moving an atom of In in In by 1.9 Å, and another search could end elsewhere.", "The calculated cell of In differs in shape from its measured one by over 5%, so the fit and the strains may not be the real crystal's."]}, "run_times": ["structure search with the learned potential PET-MAD and D3 (139 atoms): 151 s on 16 vCPUs (Intel Xeon).", "r²SCAN+rVV10 potentials and edges of a bulk crystal in our DFT code (3 atoms): 5 s on 16 vCPUs (AMD EPYC).", "HSE06 band edges of a bulk crystal in our DFT code (3 atoms): 8 s on 16 vCPUs (AMD EPYC).", "r²SCAN+rVV10 relaxation of a slab in our DFT code, 3 runs (40 to 139 atoms): 51 to 1,033 s each on 16 vCPUs (Intel Xeon).", "r²SCAN+rVV10 single point of a slab in our DFT code (139 atoms): 378 s on 60 vCPUs (AMD EPYC).", "r²SCAN+rVV10 single point of a slab in our DFT code, 2 runs (40 to 99 atoms): 62 to 317 s each on 16 vCPUs (Intel Xeon)."]}